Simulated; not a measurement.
{"formula": "WNiIr", "space_group": "Imm2", "property": "electric field gradients and quadrupole couplings", "method": {"name": "r²SCAN", "program": "our DFT code", "known_error": "These runs use's own PAW data, which differ from the ground state's."}, "notes": ["The gradients are for atoms at rest. Vzz is the tensor's principal value of largest size. A coupling is the size of eQVzz/h, for the isotope's tabulated quadrupole moment Q (Stone, IAEA, INDC(NDS)-0833, 2021).", "Spin–orbit coupling is left out, which can move the gradients at and beside W and Ir. In our tests it moved some heavy elements' by next to nothing, and Bi's in Bi₂Se₃ by over half.", "We haven't compared a gradient at W with measurement, so the known error doesn't cover it."], "caution": "Some of these results are doubtful; see the notes after them.", "structure": {"cell": {"a": 2.731, "b": 3.714, "c": 7.995}, "sites": [["W", "2a", 0, 0, 0], ["Ni", "2a", 0, 0, 0.3355], ["Ir", "2a", 0, 0, 0.6702]], "relaxed_in": "r²SCAN", "starting_structure": "a calculated one from the Alexandria database"}, "values": {"sites": {"W": {"Vzz_1e21_V_per_m2": 2.73, "asymmetry": 0.46}, "Ni": {"Vzz_1e21_V_per_m2": 1.99, "asymmetry": 0.15, "isotope": "61Ni", "quadrupole_coupling_size_MHz": 7.79, "highest_NQR_line_MHz": 3.91}, "Ir": {"Vzz_1e21_V_per_m2": 10.5, "asymmetry": 0.23, "Vzz_axis": "along b", "isotope": "191Ir", "quadrupole_coupling_size_MHz": 207, "highest_NQR_line_MHz": 104}}}, "ground_state": {"method": "r²SCAN", "program": "our DFT code", "energy_above_hull_meV_per_atom": 45, "magnetic_order": "none"}, "notes_on_the_results": {"notes": ["By Löwdin's projections in our DFT code, Ir's d orbitals hold 7.93 electrons, and dxy + dx²−y² − (dxz + dyz)/2 − dz² is +0.03, with z along the axis of Vzz. These counts move charge from anions to cations, so they compare only between sites with like neighbours, and to about 0.03 electron. A positive imbalance makes Vzz more positive, but uneven p orbitals, which aren't counted, often outweigh it.", "The gradient at Ir is less sure than the known error says.", "The gradient at Ni is less sure than the known error says. In our repeats of gradients over 0.3 × 10²¹ V/m² that passed our other checks, our DFT code's and VASP's sizes differed by over a quarter at 17 of 48 sites of Ni, against 4% of the sites of most other elements.", "At W and Ni, a coarser mesh of k-points may change the gradient by up to a quarter, or by 0.04 × 10²¹ V/m² where it is small."]}, "run_times": {"this_property": ["Our DFT code, r²SCAN single point with electric field gradients (3 atoms, 24,696 k-points): 5.5 min on 4 vCPUs (Intel Xeon).", "Our DFT code, r²SCAN single point with electric field gradients on a coarser k-mesh as a check (3 atoms, 10,240 k-points): 62 s on 4 vCPUs (Intel Xeon).", "Our DFT code, r²SCAN single point (3 atoms, 5,184 k-points): 45 s on 4 vCPUs (AMD EPYC).", "Together these used 29 vCPU-minutes."]}}